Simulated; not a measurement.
{"property": "core-level binding energies and their shifts (XPS)", "surface": "chlorinated rutile TiO₂(110), with 2.6 terminal Cl and 2.6 bridging Cl per nm²", "species": "HBr (hydrogen bromide), after a reaction on the surface. It is split into Br (bonded to the surface's Ti) and H (bonded to the surface's O). Within the adsorbate 1 Br–H bond opened.", "structure_from": "r²SCAN+rVV10 in our DFT code relaxed it, after a search with a learned potential. That search was for the whole adsorbate and met this product on the way, so other products may lie lower, and the barrier to it wasn't calculated. In that functional it lies at -1.16 eV from the clean slab and the free adsorbate.", "series": ["Core levels of the products of the adsorption of the hydrides of Ge, As, Se and Br on chlorinated rutile TiO₂(110), with 2.6 terminal Cl and 2.6 bridging Cl per nm², changing the element", "Core levels of the products of the adsorption of the hydrogen halides on chlorinated rutile TiO₂(110), with 2.6 terminal Cl and 2.6 bridging Cl per nm², changing the halogen", "Core levels of the products of the adsorption of HBr on rutile TiO₂(110), changing how the surface is ended"], "slab": "The slab was cut from the bulk crystal, with 3 trilayers, of which the lowest is held. Some of the top layer's O were each exchanged for two Cl, at places that were sought with the learned potential PET-MAD and ranked in r²SCAN+rVV10. Its back has split water, which stands in for the crystal below. Here its cell has 75 O, 13 H, 36 Ti, 6 Cl and Br in all, on 1.15 nm², which makes 0.87 of the added species per nm². Binding on this face swings with the number of layers. On the bare slab, split water is bound about 0.1 eV (8%) more strongly than the mean for six and seven layers, and NH₃ within 2% of it. The slab's lowest empty level lies in its lower half, about 0.2 eV inside the upper half's gap. Its Cl are crowded, as close as about 3 Å, so taking one off also releases strain.", "definition": "A binding energy is the energy that takes one electron out of that atom's core shell, with the other electrons relaxed and the nuclei held, as in the main line of an X-ray photoelectron spectrum (XPS). It counts from the clean face's vacuum level, with the substrate's own lines held where they are on the clean face, as spectra are aligned in practice. A measured spectrum counts from the sample's Fermi level, and so lies several eV lower, so it's the distances between the lines here, the substrate's included, that compare with one. A shift is this line less the other, so that a positive one is a higher binding energy. Its initial-state part is the change in the depth of the shell's Kohn–Sham level without a hole, and its final-state part is the rest, which is negative where the hole is better screened. Satellites, multiplets and vibrations are left out.", "method": "Plane-wave PAW DFT in VASP 6.6.1, in r²SCAN, HSE06 and PBEsol, all on that one structure, with a cutoff of 450 eV, real-space projectors, Gaussian smearing of 0.05 eV, a shifted 2×2 mesh, and the Coulomb kernel cut off across the vacuum. The PAW files are O, H, Ti_sv, Cl_GW and Br_GW. Each energy is the difference of two self-consistent total energies, with and without the hole (ΔSCF). The hole is spherical and has no spin, and the rest of the core is frozen. The runs have no spin. The electron leaves the slab. Our own classical correction turns the thin slab, with a hole in every cell, into a thick solid with one hole. It treats the hole as a charge in a layered dielectric (after Komsa and Pasquarello, Phys. Rev. Lett. 110, 095505, 2013), whose permittivity is the slab's own answer to a field in r²SCAN. With a hole the bands' fillings are held, with few or no empty bands, so VASP's warnings of too few bands and of their order are expected. The energy is minimised until a step gains under 3 meV, or for at most 16 steps (twice, if those still gain over 30), in PBEsol from the ground state's orbitals, and then in each other functional from the last one's. That aims at the state which grows out of the ground state, though where the hole pulls an empty level down, electrons can drift into it. HSE06 took one point of that mesh, plus r²SCAN's change from there to the whole mesh. Charges are Bader's, from critic2, and count the hole's own. They're only a rough guide to a shift, since a hole makes its atom's basin swell, and the border between two atoms of one element moves easily. So a species' gain of Bader electrons overstates what the hole draws from the slab, most of all where its atom is bonded to the surface. A bond here is a distance within about 0.4 Å of the sum of two covalent radii.", "scale": "The calculation gives only differences, so each functional is made to match one measured line of each element, which no shift depends on: Br 3d5/2 at 77.36 eV in HBr gas (as given by Beach, 1985); Ti 2p3/2 at 453.8 eV from the Fermi level in titanium (as given by the X-Ray Data Booklet), with HSE06 made to match r²SCAN on TiCl4 gas instead; O 1s at 539.9 eV in H2O gas (as given by Ozaki et al., 2016). ", "known_errors": "Our lab check was on OH, water and small molecules on oxides, half of them on TiO₂. r²SCAN missed 14 measured shifts between two lines of one element in one sample by 0.30 eV on average, or 11% of their mean size (HSE06 by 0.31 eV and PBEsol by 0.29 eV), and by 1.1 at most, and had the right sign in 14 of the 14 of 0.2 eV or more. It missed 4 distances between lines of unlike elements by 0.34 eV on average, or 0.16% (HSE06 by 0.26 eV and PBEsol by 0.53 eV), and by 0.5 at most. That met our own marks. It had no case like this one, with such a species on this sort of substrate, so these values' errors may be larger. A transition metal's own line in a compound is less sure: r²SCAN missed 6 measured shifts of Ti, Cr, Fe and Co between gases by 0.45 eV on average, or 18% (HSE06 by 0.30 eV). The scale of Ti is set in a metallic crystal, and carries over to other materials less well. On such scales r²SCAN's binding energies of gases were off from measurements by -0.1 to +0.1 eV for Sn, -1.2 to -0.3 eV for Ti, -1.1 to -0.3 eV for Cr, +0.3 to +0.4 eV for Fe and +0.2 to +0.9 eV for Co (at most 0.3%), and no other element was tested. A distance between such a line and another element's has that error too, and shifts between like compounds should be surer. On the molecules by which we chose the PAW files, r²SCAN's shifts differed on average from those of all-electron PySCF, whose whole core relaxes, by 0.08 eV for Br (3%; 4 molecules; 0.01 eV in the final-state part alone), 0.09 eV for Ti (3%; 3 molecules; 0.10 eV in the final-state part alone) and 0.03 eV for O (2%; 8 molecules; 0.05 eV in the final-state part alone). In tests on a few insulators and semiconductors, a line moved by 0.03 eV on average and 0.16 at most with the holes twice as far apart, at the same coverage (21 holes, in PBEsol); by 0.03 eV on average and 0.10 at most with a thicker slab (9 holes, in PBEsol); by 0.01 eV on average and 0.08 at most with a finer k-mesh (15 holes, in PBEsol); by 0.03 eV on average and 0.13 at most with a cutoff of 600 eV and exact projectors (9 holes, in r²SCAN). Between our thin slabs of one compound, the distance of the substrate's own lines from each other varies by up to about 0.4 eV (0.7 in SrTiO₃). No shift of a surface species from a free molecule was checked against measurements, and such a one also has the error of the face's vacuum level. The lines are for this coverage, and include the field of the species in the other cells. In three PBEsol tests outside metals, a quarter of the coverage moved a line by 0.14 to 0.37 eV, or 14 to 27% of the species' change to the vacuum level. A line also depends on its structure: bonds 0.02 Å shorter moved one molecule's Hf 4f by 0.22 eV.", "substrate": {"about": "Its own lines are of a hole on one atom near the clean slab's middle, which is only 6 Å under its outermost atoms, moved by their initial-state shifts to the mean of that element's atoms there.", "doubt": "The energy of the hole in Ti was slow to settle, so such a line, and the shifts from it, are less sure.", "binding_energy_eV": {"Ti 2p3/2": {"r²SCAN": 464.34, "HSE06": 464.74, "PBEsol": 463.78}, "O 1s": {"r²SCAN": 536.58, "HSE06": 536.67, "PBEsol": 536.53}}, "standard_deviation_of_those_atoms'_levels_in_r²SCAN_eV": {"Ti": 0.13, "O": 0.11}, "electronic_permittivity_in_the_slab's_middle_in_r²SCAN": 6.1, "change_of_the_vacuum_level_from_the_clean_face's_in_r²SCAN_eV": -0.02}, "lines": [{"line": "Br 3d5/2", "atom": "Br1", "which_is": "Br, bonded to Ti of the surface", "atoms_like_it_with_itself": 1, "bond_lengths_ang": {"surface Ti": [2.46]}, "hydrogen_bonds": ["accepted from O, 2.36 Å from the H"], "height_over_the_clean_face's_outermost_heavy_atom_ang": 0.1, "binding_energy_eV": {"r²SCAN": 74.41, "HSE06": 74.46, "PBEsol": 74.4}, "shifts": [{"from": "free HBr's Br bonded to H", "eV": {"r²SCAN": -2.95, "HSE06": -2.9, "PBEsol": -2.97}, "initial-state_part_in_r²SCAN_eV": 0.0, "final-state_part_in_r²SCAN_eV": -2.95}], "in_r²SCAN": {"bader_charge_without_and_with_the_hole_e": [-0.51, 0.1], "species'_gain_of_bader_electrons_with_the_hole": 0.39, "correction_for_the_hole's_images_already_included_eV": 2.78}}, {"line": "Ti 2p3/2", "atom": "Ti2", "which_is": "surface Ti bonded to 5 O, and to Br of the species", "atoms_like_it_with_itself": 1, "bond_lengths_ang": {"O": [1.93, 1.93, 1.98, 1.99, 2.08], "species Br": [2.46]}, "height_over_the_clean_face's_outermost_heavy_atom_ang": -2.4, "doubt": "Its energy was slow to settle, probably as electrons drifted into a level that the hole pulls down. So every functional's value may include some or all of that transfer, and a measured line may be split, or lie higher. ", "binding_energy_eV": {"r²SCAN": 464.21, "HSE06": 464.49, "PBEsol": 463.68}, "shifts": [{"from": "the substrate's own line", "eV": {"r²SCAN": -0.13, "HSE06": -0.25, "PBEsol": -0.1}, "initial-state_part_in_r²SCAN_eV": -0.06, "final-state_part_in_r²SCAN_eV": -0.07}], "in_r²SCAN": {"bader_charge_without_and_with_the_hole_e": [2.25, 2.01], "correction_for_the_hole's_images_already_included_eV": 2.65}}, {"line": "O 1s", "atom": "O3", "which_is": "surface O bonded to H and 2 Ti", "atoms_like_it_with_itself": 1, "bond_lengths_ang": {"H": [0.98], "Ti": [1.93, 2.01]}, "hydrogen_bonds": ["donated to Br, 2.36 Å from the H"], "height_over_the_clean_face's_outermost_heavy_atom_ang": -1.2, "binding_energy_eV": {"r²SCAN": 537.71, "HSE06": 537.78, "PBEsol": 537.59}, "shifts": [{"from": "the substrate's own line", "eV": {"r²SCAN": 1.13, "HSE06": 1.11, "PBEsol": 1.06}, "initial-state_part_in_r²SCAN_eV": 0.24, "final-state_part_in_r²SCAN_eV": 0.89}], "in_r²SCAN": {"bader_charge_without_and_with_the_hole_e": [-1.23, -0.83], "correction_for_the_hole's_images_already_included_eV": 2.64}}], "agreement_of_the_functionals": {"shifts_whose_sign_they_agree_on": 3, "shifts_whose_sign_they_disagree_on": 0, "their_mean_span": "0.10 eV, or 7% of the shifts' mean size"}, "clean_face's_top_atoms'_binding_energies_in_r²SCAN_eV": ["Ti bonded to 5 O and Cl, 2.5 Å deep: 464.18", "O bonded to 2 Ti, 1.2 Å deep: 536.30", "Ti bonded to 4 O and 2 Cl, 2.6 Å deep: 464.21", "Ti bonded to 6 O, 2.3 Å deep: 463.89", "O bonded to 3 Ti, 2.4 Å deep: 536.58", "Ti bonded to 5 O, 2.7 Å deep: 464.13"], "structure": {"about": "In Å, with z along the outward normal. The atoms with lines are numbered, and the rest of the species and the slab's nearest atoms follow.", "cell_ang": [[10.972, 0.0, 0.0], [3.312, 10.46, 0.0], [0.0, 0.0, 22.0]], "atoms": ["Br1 0.00 0.00 0.00", "Ti2 -0.38 0.01 -2.43", "O3 1.52 -2.56 -1.28", "H 1.18 -1.97 -0.58", "Ti 0.32 -3.53 -2.45", "O -2.30 0.16 -2.48", "O -0.83 -1.87 -2.50", "O 0.09 1.93 -2.51", "O 1.60 -0.13 -2.61", "Ti 2.69 -1.75 -2.70", "O -0.36 0.03 -4.51", "O 1.55 -2.63 -3.85", "O 1.53 -5.07 -2.48", "O 3.92 -3.30 -2.57", "O -0.83 -4.32 -1.33", "Cl 3.87 -0.88 -0.72", "Ti -2.77 -1.75 -2.33", "Ti 2.00 1.76 -2.83", "Cl 3.57 -5.00 -0.12", "Ti 3.47 -5.19 -2.33", "Cl -2.92 -1.85 -0.12", "O -2.28 2.63 -3.76", "Ti -1.57 -0.86 -5.63", "Cl -2.32 2.60 -0.71", "Ti -1.09 3.50 -2.66"]}, "run_times": ["the ground state of a slab in VASP, in PBEsol and then r²SCAN, with its answer to a field (131 atoms): 1,328 s on 16 vCPUs (Intel Xeon).", "the ground state of a slab in VASP, in PBEsol and then r²SCAN and then HSE06 (131 atoms): 4,886 s on 16 vCPUs (AMD EPYC).", "a core hole of a slab in VASP, in PBEsol and then r²SCAN, 3 runs (131 atoms): 726 to 846 s each on 16 vCPUs (AMD EPYC).", "a core hole of a slab in VASP, in PBEsol and then r²SCAN and then HSE06, 3 runs (131 atoms): 1,936 to 3,509 s each on 16 vCPUs (AMD EPYC)."]}